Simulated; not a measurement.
{"molecule": "ZnMe(CH2Ph)", "what": "The cross section and rate for the ionisation of (benzyl)(methyl)zinc by electrons, with its polarisability, in the gas", "formula": "C8H10Zn", "ligands": {"Me": "methyl", "CH2Ph": "benzyl"}, "about": "Each species is calculated as one molecule in vacuum, in its lowest form found. Molecules are chosen to fill series, and some have never been made.", "series": ["The ions of ZnMeX, in the gas"], "method": {"structure": "The lowest form found of the neutral, a singlet, from starts that the learned potential OrbMol-v2 proposed. It was relaxed in ωB97X-D3(BJ), in PySCF.", "cross_section": "The binary-encounter-Bethe (BEB) model of Kim and Rudd (Phys. Rev. A 50, 3954), a formula with no fitted constant, on the binding and kinetic energies of Hartree–Fock orbitals from PySCF 2.15.1. Those are in def2-TZVP. The level with the largest share (99%) of the orbital that ωB97X-D3(BJ)'s ion lacks is moved to ωB97M-V's vertical ionisation energy, as is any that lies above that, and the others keep Hartree–Fock's energies, which are often too deep. The rates depend strongly on those levels, so they're rougher than the peak. It's the total over all the ions that a collision gives, but leaves out excitation followed by autoionisation. Orbitals of like energies are listed together. Atoms beyond Ne have that basis uncontracted, and SBKJC core potentials, after Huo and Kim (Chem. Phys. Lett. 319, 576). Ionisation from those cores is left out.", "on_G₀W₀'s_levels": "The same sum, on ωB97X-D3(BJ)'s orbitals in that basis, with their binding energies from PySCF's G₀W₀ (density-fitted, by analytic continuation), and with no level moved. Each estimates a band of the photoelectron spectrum, without spin–orbit coupling, though beyond about 20 eV a real band often breaks up into satellites. Levels that DFT puts deeper than 40 eV only keep DFT's energies, and are marked so. A level's make-up is Löwdin's, in the free atoms' orbitals.", "dipole_and_polarisability": "ωB97M-V without its VV10 term, in PySCF, with all electrons in x2c-TZVPPall and diffuse functions. The polarisability is the electronic part alone, from the dipole in small static fields."}, "checks_against_measurements": ["On 13 measured peak cross sections of main-group molecules (etchants, CO2 and halides of Si, Ga, Ge and Sn), BEB on Hartree–Fock's levels is off by a mean of 1.54 Å² (20.6%), and it misses the limits that were set beforehand (20% in values, 50% in their differences, and 85% of those with the right sign). Its mean signed error is -9.8%, and its largest is 3.71 Å². Its differences between related molecules are 38% off, and 10 of the 11 that are clearly not zero have the right sign. On those 13, BEB on G₀W₀'s levels is off by 22.7%, and misses the limits too. On 7 more (alcohols, oxides of nitrogen and C2H2), which are too few to judge, the two are off by 12.5% and 20.6%, or 16.1% and 19.5% with a rough value for SiMe4.", "The rates, and the cross sections away from the peak, aren't checked.", "On 240 measured photoelectron bands up to 20 eV, of 50 small closed-shell molecules with no metal (matched in order), G₀W₀ is off by a mean of 0.24 eV (1.6%) and at most 1.0 eV, which passes the limit of 3% that was set beforehand. On 58 measured first bands of closed shells, many with heavy atoms, G₀W₀ is off by a mean of 0.15 eV (1.3%) and at most 0.5 eV, which passes the limit of 3% that was set beforehand. Radicals' aren't checked.", "On 16 measured polarisabilities (of hydrides, halides, three metallocenes and OsO4), ωB97M-V is off by a mean of 0.31 Å³ (3.6%), which passes the limit of 6% that was set beforehand, as do its trends. It had no case like this one, so this counts as unchecked."], "vertical_ionisation_energy_eV": {"ωB97M-V": 7.95, "PBE0-D3(BJ)": 7.78, "r²SCAN-D4": 7.68, "B2GP-PLYP-D3(BJ)": 7.97}, "Hartree–Fock_orbitals_[binding_eV,kinetic_eV,electrons]": [[8.0, 30.9, 2, "moved to the ionisation energy"], [9.0, 27.8, 2], [10.5, 29.9, 2], [11.9, 31.9, 2], [13.0, 37.4, 4], [14.1, 28.2, 4], [14.1, 33.5, 2], [14.3, 27.4, 2], [15.2, 34.4, 2], [15.7, 32.3, 2], [17.0, 36.2, 4], [18.5, 29.2, 2], [20.6, 225.5, 2], [21.2, 251.9, 2], [21.3, 297.9, 6], [21.5, 126.0, 2], [22.2, 40.3, 2], [24.5, 36.2, 2], [24.8, 50.5, 2], [27.3, 42.0, 2], [28.1, 40.9, 2], [31.1, 39.0, 2], [105.9, 151.2, 6], [158.2, 79.2, 2], [305.3, 435.9, 16]], "BEB_cross_section_Å²": {"8 eV": 0.0111, "10 eV": 0.669, "12 eV": 1.68, "15 eV": 3.76, "20 eV": 8.15, "30 eV": 14.5, "50 eV": 19.9, "70 eV": 21.0, "100 eV": 20.5, "200 eV": 16.5, "500 eV": 9.95, "1000 eV": 6.15}, "its_peak": {"eV": 74, "Å²": 21.1}, "BEB_rate_coefficient_for_Maxwellian_electrons_m³_per_s": {"kT = 2 eV": {"value": 9e-16, "with_the_methods'_highest_and_lowest_ionisation_energies": [9e-16, 1e-15]}, "kT = 3 eV": {"value": 5.8e-15, "with_the_methods'_highest_and_lowest_ionisation_energies": [5.7e-15, 6.1e-15]}, "kT = 5 eV": {"value": 3.2e-14, "with_the_methods'_highest_and_lowest_ionisation_energies": [3.2e-14, 3.3e-14]}, "kT = 10 eV": {"value": 1.5e-13, "with_the_methods'_highest_and_lowest_ionisation_energies": [1.5e-13, 1.5e-13]}}, "on_G₀W₀'s_levels": {"G₀W₀_levels_[binding_eV,kinetic_eV,electrons,make-up]": [[8.0, 33.2, 2, "92% C 2p"], [9.0, 29.9, 2, "98% C 2p"], [10.0, 31.5, 2, "87% C 2p"], [11.4, 40.1, 2, "69% C 2p, 21% Zn 4s"], [11.9, 39.7, 4, "73% C 2p, 24% H 1s"], [12.8, 32.7, 2, "85% C 2p"], [13.1, 45.7, 2, "58% C 2p, 35% H 1s"], [13.5, 29.6, 2, "60% C 2p, 36% H 1s"], [13.5, 39.6, 2, "57% C 2p, 36% H 1s"], [13.8, 37.4, 2, "77% C 2p"], [14.2, 33.3, 2, "72% C 2p, 25% H 1s"], [15.1, 47.6, 2, "86% C 2p"], [15.3, 41.4, 2, "42% C 2p, 37% H 1s"], [16.4, 225.5, 2, "72% Zn 3d"], [16.6, 272.4, 4, "90% Zn 3d"], [16.7, 304.0, 4, "100% Zn 3d"], [16.9, 71.3, 2, "52% C 2p, 22% H 1s"], [18.8, 41.3, 2, "50% C 2p, 28% C 2s"], [19.5, 38.8, 2, "52% C 2p, 29% C 2s"], [21.4, 37.2, 2, "51% C 2s, 29% H 1s"], [21.6, 41.8, 2, "49% C 2s, 29% H 1s"], [23.3, 42.8, 2, "59% C 2s, 27% C 2p"], [23.9, 41.3, 2, "61% C 2s, 26% C 2p"], [26.2, 39.5, 2, "73% C 2s"], [90.3, 150.6, 6, "100% Zn 3p", "DFT's"], [137.6, 78.8, 2, "99% Zn 3s", "DFT's"], [279.4, 435.4, 16, "99% C 1s", "DFT's"]], "BEB_cross_section_Å²": {"10 eV": 0.61, "12 eV": 1.72, "15 eV": 4.35, "20 eV": 9.31, "30 eV": 16.5, "50 eV": 22.2, "70 eV": 23.4, "100 eV": 22.8, "200 eV": 18.4, "500 eV": 11.2, "1000 eV": 6.9}, "its_peak": {"eV": 74, "Å²": 23.4}, "BEB_rate_coefficient_for_Maxwellian_electrons_m³_per_s": {"kT = 2 eV": 9.5e-16, "kT = 3 eV": 6.3e-15, "kT = 5 eV": 3.6e-14, "kT = 10 eV": 1.7e-13}, "agreement": "Its first level, at 8.03 eV, is 1% above ωB97M-V's vertical ionisation energy. Its peak is 11% above that on Hartree–Fock's levels, and its rate at kT = 3 eV is 10% above theirs."}, "in_ωB97M-V": {"dipole_moment_D": 0.89, "mean_polarisability_Å³": 18.3}, "atoms_in_ωB97X-D3(BJ)_Å": "Zn 0.000 0.000 0.000; C 1.747 -0.845 -0.022; H 1.818 -1.641 0.738; H 2.548 -0.116 0.184; H 1.956 -1.302 -1.004; C -1.961 1.917 -2.321; C -2.377 1.904 -3.653; C -3.103 0.822 -4.156; C -3.408 -0.244 -3.306; C -2.990 -0.228 -1.975; C -2.260 0.854 -1.453; C -1.767 0.847 -0.031; H -1.395 2.774 -1.940; H -2.134 2.749 -4.304; H -3.429 0.810 -5.199; H -3.979 -1.097 -3.683; H -3.239 -1.069 -1.320; H -1.696 1.872 0.366; H -2.458 0.290 0.623", "run_times": ["ωB97X-D3(BJ) relaxations of a neutral species, with its vibrations, and its single points in four functionals and with spin–orbit coupling, and its ions at that structure, its Hartree–Fock orbitals and its dipole in small fields, in PySCF (19 atoms): 702 s on 8 vCPUs (AMD EPYC).", "ωB97X-D3(BJ) single points of a neutral and its cation, with the neutral's Hartree–Fock orbitals and G0W0 levels, in PySCF (19 atoms): 288 s on 8 vCPUs (AMD EPYC)."]}